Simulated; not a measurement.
{"formula": "ZnRe2O8", "space_group": "P-3m1", "property": "refractive index and optical absorption", "method": {"name": "r²SCAN+rVV10 by independent particles, moved to HSE06's gap, without excitons, local fields, phonons or spin–orbit coupling", "program": "dft", "known_error": "In our tests on 54 crystals with direct gaps over 1.2 eV, it missed the refractive index measured below the gap by 3% on average, while Abbe numbers were about a quarter too high, and absorption near the edge was often only half the measured."}, "notes": ["Local fields would lower the index and the absorption most for light polarised perpendicular to its layers. In our tests on four layered semiconductors, that index less the one within the layers was 0.2 to 0.6 too high, so a large birefringence may be half the real one, and a small one many times too small or of the wrong sign. If p, d or f levels of Re form a band edge, spin–orbit coupling mixes them, which can brighten a weak or forbidden transition, though not one that parity forbids.", "The onsets share the error of HSE06's gap. In our tests on 35 oxides of early transition metals to which it gave over 4 eV, HSE06's gap was always wider than the measured one, mostly an edge of absorption, by 1.0 eV on average.", "The remaining notes are on the crystal's structure and ground state.", "The gap in r²SCAN+rVV10 is typically 20 to 30% too narrow, by our tests."], "structure": {"cell": {"a": 5.714, "c": 6.002}, "sites": [["Zn", "1a", 0, 0, 0], ["Re", "2d", "1/3", "2/3", 0.2905], ["O", "2d", "1/3", "2/3", 0.5757], ["O", "6i", 0.1682, 0.8318, 0.1962]], "relaxed_in": "r²SCAN+rVV10", "starting_structure": "a calculated one from the Alexandria database"}, "values": {"refractive_index_at_long_wavelengths": 1.94, "electronic_permittivity": 3.75, "refractive_index_at_589_nm": 1.98, "refractive_index_at_589_nm_by_polarisation": {"across c": 1.98, "along c": 1.99}, "birefringence_at_long_wavelengths": 0.009, "birefringence_at_589_nm": 0.009, "abbe_number": 29, "onset_of_direct_absorption_at_1_per_μm_eV": 5.65, "onset_above_band_gap_eV": 0.07, "onset_of_direct_absorption_at_10_per_μm_eV": 5.72, "direct_absorption_at_589_nm_per_μm": 0, "efficiency_of_an_ideal_solar_cell_0.5_μm_thick_by_direct_absorption_percent": 0.0}, "ground_state": {"method": "r²SCAN+rVV10", "program": "dft", "energy_above_hull_meV_per_atom": 0, "magnetic_order": "none"}, "notes_on_the_results": {"notes": ["Every transition is moved up by 1.13 eV, which makes the least direct gap 5.65 eV, as in HSE06. The band gap in HSE06 is 5.58 eV, and without phonons nothing is absorbed between the two.", "The transition across r²SCAN+rVV10's least direct gap, at L, is weak: its Kane energy 2|p|²/m is 0.78 eV, as a mean over polarisations (1.2 across c and 0.00 along c). The first transition at that point whose mean Kane energy is 1 eV or more lies 0.45 eV higher. But absorption is strong just above that gap, so the transition across the least direct gap doesn't describe the edge.", "The polarisations' onsets lie close together: their spread, from where one reaches 1 per μm to where all do, is 0.05 eV.", "Up to 13 eV, the mean ε₂, smoothed by 0.1 eV, has peaks of 9.4 at 6.3 eV, 8.9 at 8.3 eV, 2.5 at 10.4 eV and 3.5 at 11.4 eV."]}, "run_times": {"this_property": ["HSE06 single point with band energies (11 atoms, 36 k-points, bands at 4 k-points): 9 s on 16 vCPUs (Intel Xeon).", "r²SCAN+rVV10 single point with independent-particle optics (11 atoms, 5×5×5 k-mesh, 91 bands, k·p interpolation between the k-points): 49 s on 4 vCPUs (Intel Xeon).", "r²SCAN+rVV10 single point with independent-particle optics (11 atoms, 5×5×5 k-mesh, 1 k-point for the optics, 33 empty bands): 24 s on 4 vCPUs (Intel Xeon).", "Together these used 7.3 vCPU-minutes."]}}